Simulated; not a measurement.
{"formula": "Cu2ZrS3", "space_group": "P2_1/m", "property": "relaxed structure and formation energy", "method": {"name": "r²SCAN+rVV10", "program": "dft", "known_error": "On layered crystals in our tests, it missed measured formation enthalpies by 0.08 eV per atom and volumes by 1.9% on average. Its competing phases and elements may have used any of our builds. Put on one zero, their energies agreed within 0.13 meV per atom in nine of ten, but about one magnetic run in fifty ended in another state."}, "notes": ["A learned potential took the relaxation's first steps, and DFT finished it. No distortion of lower symmetry was looked for, except any that an order of spins or orbitals brings, so the crystal may be unstable against one.", "The hull is built from a list of measured and predicted phases of these elements, in the same method. Most of those were relaxed by a learned potential and then loosely by DFT, which in a few left the potential's cell as it was.", "In our tests the cohesive energies of 22 transition metals missed by 0.4 eV per atom on average, and a compound carries its elements' errors in proportion.", "A label such as Cu1 counts that element's sites, in the structure's order.", "r²SCAN+rVV10 puts Cu's and Ag's filled d levels too high, so such a compound's gap is typically 0.6 to 1.1 eV too narrow, and can close."], "caution": "Some of these results are doubtful; see the notes after them.", "structure": {"cell": {"a": 6.589, "b": 3.65, "c": 9.641, "beta": 97.35}, "sites": [["Cu", "2e", 0.0805, 0.25, 0.412], ["Cu", "2e", 0.5915, 0.25, 0.0816], ["Zr", "2e", 0.2506, 0.25, 0.7018], ["S", "2e", 0.58, 0.25, 0.8387], ["S", "2e", 0.7304, 0.25, 0.4971], ["S", "2e", 0.9351, 0.25, 0.1793]], "relaxed_in": "r²SCAN+rVV10", "before_relaxation": {"source": "a calculated one from the Alexandria database", "space_group": "P2_1/m", "cell": {"a": 7.096, "b": 3.671, "c": 10.021, "beta": 101.57}, "sites": [["Cu", "2e", 0.0676, 0.25, 0.4187], ["Cu", "2e", 0.5905, 0.25, 0.0828], ["Zr", "2e", 0.2493, 0.25, 0.7025], ["S", "2e", 0.5673, 0.25, 0.8434], ["S", "2e", 0.7407, 0.25, 0.4919], ["S", "2e", 0.9202, 0.25, 0.1875]]}}, "values": {"formation_energy_eV_per_atom": -0.947, "energy_above_hull_meV_per_atom": 85, "cohesive_energy_eV_per_atom": 4.86, "band_gap_eV": 0.69, "gap_is_direct": false, "least_direct_gap_eV": 0.74, "density_g_per_cm3": 4.54, "volume_Å3_per_atom": 19.17, "magnetic_order": "none", "dimensions_of_bonding": 2, "is_polar": false, "nearest_neighbours_Å": {"Cu–S": 2.32, "Zr–S": 2.39}, "neighbours": {"Cu1": "4 S (3 at 2.32 and 1 at 2.55 Å), 2 Cu at 2.79 Å and 3 Zr (1 at 2.87 and 2 at 2.95 Å) [CuS₄ tetrahedron, angles 92 to 120°]", "Cu2": "4 S (3 at 2.33 and 1 at 2.34 Å), 2 Cu at 2.60 Å and 2 Zr at 2.87 Å [CuS₄ tetrahedron, angles 103 to 112°]", "Zr": "5 S (1 at 2.39, 2 at 2.55 and 2 at 2.66 Å) and 5 Cu (3 at 2.87 and 2 at 2.95 Å)", "S1": "3 Cu at 2.33 Å and 1 Zr at 2.39 Å", "S2": "3 Cu (2 at 2.32 and 1 at 2.55 Å) and 2 Zr at 2.66 Å", "S3": "2 Cu at 2.32 and 2.34 Å and 2 Zr at 2.55 Å"}, "shortest_distances_of_other_pairs_Å": {"Zr–Zr": 3.65}, "lowest_mixture_of_other_formulas": [{"formula": "Cu4Zr7S16", "space_group": "R3m", "share_of_atoms": 0.643, "formation_energy_eV_per_atom": -1.466, "structure_is_by_analogy": true}, {"formula": "Cu3S2", "space_group": "P-42_1m", "share_of_atoms": 0.298, "formation_energy_eV_per_atom": -0.267, "structure_is_by_analogy": true}, {"formula": "Cu", "share_of_atoms": 0.059}], "energy_above_that_mixture_meV_per_atom": 75}, "notes_on_the_results": {"notes": ["With a gap as narrow as this crystal's, r²SCAN+rVV10 can put the wrong valley lowest, as it does in Ge.", "Through its 4 S, Cu1 shares edges with 2 Cu and 3 Zr, and corners with 3 Cu (Cu–S–Cu 104 to 130°) and 2 Zr. Through its 4 S, Cu2 shares edges with 2 Cu and 2 Zr, and corners with 3 Cu (Cu–S–Cu 103 to 130°) and 1 Zr. Through its 5 S, Zr shares edges with 5 Cu and 2 Zr, and corners with 3 Cu.", "The strongest bonds, judged by their lengths, form layers, and the shortest contact between those is S–S at 3.55 Å.", "The formation energy is relative to fcc Cu, ω-Zr (lower in r²SCAN+rVV10 than its usual form) and orthorhombic S₈.", "The crystal lies 85 meV per atom above another structure of this formula, one built by analogy with a form of Cu₂ZrTe₃, in space group C2/m. That structure has a formation energy of −1.032 eV per atom and 18.4 Å³ per atom, and is listed with 12 atoms in its primitive cell. On its own mesh of k-points, that structure's gap is 0.7 eV in r²SCAN+rVV10 (a full calculation, which looks between those k-points, may find it up to 1 eV narrower, or closed).", "No moments survive from a start with parallel spins.", "The band gap is indirect, from the zone-boundary point k = (0.5, 0, 0) to the zone-boundary point k = (0, 0, 0.5). The least direct gap lies at the zone-boundary point k = (0, 0, 0.5). Here k is in the reciprocal axes of the conventional cell."]}, "run_times": {"relaxation_and_ground_state": ["The learned potential PET-MAD, first guess at the structure, which DFT may not use (12 atoms): 14 s on 4 vCPUs (AMD EPYC).", "r²SCAN+rVV10 single point (12 atoms, 36 k-points, spin-polarised): 15 s on 4 vCPUs (AMD EPYC).", "r²SCAN+rVV10 single point (12 atoms, 192 k-points): 8 s on 16 vCPUs (AMD EPYC).", "r²SCAN+rVV10 relaxation, 3 runs (12 atoms): from 8 s (80 k-points, 2 steps) to 16 s (80 k-points, 10 steps) on 16 vCPUs (AMD EPYC), summing to 33 s.", "r²SCAN+rVV10 single point with band energies, 2 runs (12 atoms, 100 k-points): 8 s (bands at 40 k-points) and 9 s (bands at 168 k-points) on 16 vCPUs (AMD EPYC).", "r²SCAN+rVV10 single point with band energies (12 atoms, 100 k-points, bands at 10 k-points): 18 s on 4 vCPUs (AMD EPYC).", "Together these used 19 vCPU-minutes."]}}